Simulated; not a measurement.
{"formula": "NaMn2O4", "space_group": "Pnma", "property": "Bader charges", "method": {"name": "r²SCAN+U (U = 1.7 eV on Mn), with Bader's analysis of the density", "program": "our DFT code", "known_error": "In our tests on over 100 crystals, our DFT code's and VASP's mean charges of an element differed by 0.01 e in the median, and by about 0.3 e at most, in perchlorates, where our DFT code's match a calculation with all the electrons."}, "notes": ["Sites are numbered by element in the order of the structure's list, and are given only where an element's atoms differ by 0.05 e or more.", "A Bader charge is not an oxidation state: in a salt it's usually smaller, and in an alloy it also counts how the atoms share the space.", "Our own script averages the atoms' charges, and gives any maximum of the density on a bond between two like atoms of a non-metal or metalloid to those atoms.", "The remaining notes are on the crystal's structure and ground state.", "The measured crystal that matches it was made under high pressure, and may be only metastable at normal pressure.", "In our tests on oxides, the gap in r²SCAN with a U missed measured ones by 0.5 eV on average, and was about as often too wide as too narrow.", "r²SCAN+U can choose the wrong magnetic order, or give one to a crystal that really has none."], "structure": {"cell": {"a": 8.866, "b": 2.86, "c": 11.188}, "sites": [["Na", "4c", 0.2491, 0.25, 0.1646], ["Mn", "4c", 0.0717, 0.25, 0.3897], ["Mn", "4c", 0.0807, 0.25, 0.9045], ["O", "4c", 0.0675, 0.25, 0.5862], ["O", "4c", 0.286, 0.25, 0.8489], ["O", "4c", 0.3834, 0.25, 0.5196], ["O", "4c", 0.4739, 0.25, 0.3044]], "relaxed_in": "r²SCAN+U (U = 1.7 eV on Mn)", "starting_structure": "a measured one from the Crystallography Open Database"}, "values": {"mean_charges_e": {"Na": 0.88, "Mn": 1.9, "O": -1.17}, "charges_of_unlike_sites_e": {"Mn1": 1.82, "Mn2": 1.98, "O1": -1.22, "O2": -1.22, "O3": -1.13, "O4": -1.12}, "mean_basin_volumes_Å3": {"Na": 7.5, "Mn": 7.4, "O": 12.1}}, "ground_state": {"method": "r²SCAN+U", "program": "our DFT code", "energy_above_hull_meV_per_atom": 0, "magnetic_order": "ferromagnetic"}, "run_times": {"this_property": ["Our DFT code, r²SCAN+U single point with Bader charges (28 atoms, 160 k-points, spin-polarised): 68 s on 16 vCPUs (AMD EPYC)."]}}